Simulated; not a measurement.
{"formula": "MnGe2F6", "space_group": "P2_1/c", "property": "electronic permittivity and Born charges", "method": {"name": "HSE06 perturbation theory, with the ions held, on the structure from r²SCAN+U (U = 1.7 eV on Mn), in its magnetic order", "program": "dft", "known_error": "In our tests of HSE06 on 15 magnetic insulators, beside four in which it gave no value or didn't finish, the electronic permittivity was typically 6% from the measured one, and no crystal's mean error was much over 10%, except in two compounds of Eu, whose values were 20 and 51% too high."}, "notes": ["The indices and the reflectance, at normal incidence, hold well below the gap and above the vibrations, and the polarisability is by Clausius and Mossotti's relation. A single permittivity is a mean over directions, and the single index and the reflectance follow from the mean electronic permittivity. The principal indices are listed lowest first, and the birefringence is their spread.", "Tensors have x along a and y in the plane of a and b, and a Born tensor is that of the atom at its site's listed position, with a row for each direction of the field. An element's sites are numbered in the structure's order.", "The structure's stability wasn't tested in HSE06.", "The remaining notes are on the crystal's structure and ground state.", "In our tests on five chlorides and bromides, the gap in r²SCAN with a U was up to 1.5 eV too narrow. We have tested no fluoride, whose gap may be several eV too narrow.", "r²SCAN+U can choose the wrong magnetic order, or give one to a crystal that really has none."], "caution": "The crystal's structure or ground state is in some doubt; see the notes after the results.", "values": {"electronic_permittivity": 2.46, "refractive_index": 1.57, "principal_refractive_indices": [1.53, 1.536, 1.634], "birefringence": 0.104, "reflectance_below_the_gap": 0.049, "electronic_polarisability_Å3_per_formula_unit": 11.6, "electronic_permittivity_tensor": [[2.36, 0, 0.04], [0, 2.34, 0], [0.04, 0, 2.66]], "born_charges_e": [{"site": "Mn", "mean": 2.56, "tensor": [[2.48, -0.2, 0.09], [0.2, 2.29, -0.27], [0.07, 0.12, 2.91]]}, {"site": "Ge", "mean": 2.33, "tensor": [[2.24, -0.13, -0.02], [0.17, 2.44, 0.04], [-0.13, -0.23, 2.31]]}, {"site": "F1", "mean": -1.25, "tensor": [[-0.61, -0.13, 0.05], [-0.21, -0.87, 0.12], [0.21, 0.37, -2.29]]}, {"site": "F2", "mean": -1.17, "tensor": [[-1.12, -0.79, 0.28], [-0.56, -1.67, 0.3], [0.23, 0.24, -0.72]]}, {"site": "F3", "mean": -1.18, "tensor": [[-1.75, -0.79, -0.35], [-0.64, -1.05, -0.21], [-0.35, -0.21, -0.75]]}]}, "structure": {"cell": {"a": 5.07, "b": 5.927, "c": 10.871, "beta": 114.17}, "sites": [["Mn", "2a", 0, 0, 0], ["Ge", "4e", 0.3469, 0.1218, 0.3456], ["F", "4e", 0.2415, 0.2132, 0.1667], ["F", "4e", 0.2378, 0.096, 0.887], ["F", "4e", 0.2825, 0.7626, 0.6087]], "relaxed_in": "r²SCAN+U (U = 1.7 eV on Mn)", "starting_structure": "a guess, made by putting other elements into another crystal's structure, and relaxing or resizing it with learned potentials"}, "ground_state": {"method": "r²SCAN+U", "program": "dft", "energy_above_hull_meV_per_atom": 44, "magnetic_order": "antiferromagnetic"}, "notes_on_the_results": {"notes": ["The remaining notes are on the crystal's structure and ground state.", "The crystal's relaxation moved far from the starting structure."]}, "run_times": {"this_property": ["HSE06 single point (18 atoms, 12 k-points, spin-polarised): 29 s on 16 vCPUs (AMD EPYC).", "HSE06 DFPT permittivity and Born charges with their ground state (18 atoms, 12 k-points, further k-points of its own for the field's response, spin-polarised): 4.5 min on 32 vCPUs (AMD EPYC).", "Together these used 2.5 vCPU-hours."]}}